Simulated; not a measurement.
{"formula": "EuMg2Sb2", "space_group": "P-3m1", "property": "magnetic ground state among collinear orders", "method": {"name": "r²SCAN+rVV10", "program": "dft", "known_error": "On compounds whose moments are Eu's in our tests, it told rightly whether a magnet has a net moment or is an antiferromagnet in 40 of 65, gave a net moment to 25 of the 51 antiferromagnets, and gave moments to all 6 that have no magnetic order. Its competing phases and elements may have used one too. Put on one zero, their energies agreed within 0.13 meV per atom in nine of ten, but about one magnetic run in fifty ended in another state."}, "notes": ["The moments are spins alone, and a site's is that within a sphere whose radius is about 0.4 of its atom's shortest bond.", "The values with spin–orbit coupling rest on a further run, with no atom moved and the spins started along c. All the others leave it out.", "r²SCAN can make the volume of a compound of divalent Eu 5% too small.", "r²SCAN puts europium's filled 4f states too high, so the real gap may be much wider than r²SCAN's.", "With spin–orbit coupling a gap in r²SCAN+rVV10 is usually too narrow, so it needn't be nearer the real one than the gap without."], "caution": "Some of these results are doubtful; see the notes after them.", "structure": {"cell": {"a": 4.684, "c": 7.655}, "sites": [["Eu", "1a", 0, 0, 0], ["Mg", "2d", "1/3", "2/3", 0.3695], ["Sb", "2d", "1/3", "2/3", 0.7487]], "relaxed_in": "r²SCAN+rVV10", "starting_structure": "a measured one from the Crystallography Open Database"}, "values": {"magnetic_order": "antiferromagnetic", "kind_of_order_is_decided_in_this_method": false, "net_moment_μB_per_formula_unit": 0.0, "site_moments_μB": {"Eu": [6.92, -6.92]}, "with_spin_orbit": {"sizes_of_spin_moments_μB": {"Eu": 6.88}}, "without_it_on_the_same_k_points": {"sizes_of_spin_moments_μB": {"Eu": 6.92}}, "list_of_orders": [{"order": "the ground state's order (spins opposed in none of the Eu–Eu pairs at 4.68 Å and all at 7.65 Å)", "energy_meV_per_magnetic_atom": -0.6}, {"order": "parallel spins", "energy_meV_per_magnetic_atom": 0}, {"order": "spins opposed in 2/3 of the Eu–Eu pairs at 4.68 Å and none at 7.65 Å", "energy_meV_per_magnetic_atom": 6.1}, {"order": "spins opposed in 2/3 of the Eu–Eu pairs at 4.68 Å and all at 7.65 Å", "energy_meV_per_magnetic_atom": 6.9}]}, "measured": ["The measured magnetic order is antiferromagnetic, in an A-type pattern, k = (0, 0, 1/2), at 6.6 K, by neutron diffraction, on a single crystal (Pakhira et al., arXiv:2204.05261, 2022).", "A real order can be non-collinear, or repeat over a longer distance than any of the few arrangements that are calculated.", "Measured: saturation moment per atom 1.4 μB (trigonal CaAl2Si2-type, single crystal, in a saturating field, 1.8 K, isothermal magnetization up to 5.5 T)."], "ground_state": {"method": "r²SCAN+rVV10", "program": "dft", "energy_above_hull_meV_per_atom": 0}, "notes_on_the_results": {"notes": ["By their coarse meshes of k-points, the list's energies can be several meV off.", "The magnetic order is undecided, since the lowest states are too close to rank with confidence. One of them has a net moment of 7.0 μB per formula unit, and the values are for another. Spins are parallel out to 4.68 Å, and opposed in all of the Eu–Eu pairs at 7.65 Å and in none at 8.11 Å. The spins form alternating (001) layers, 7.7 Å apart.", "This is the lowest state found from four collinear starts. The list's distances and energies, per Eu, are from rougher runs with fewer k-points, on the structure relaxed from parallel spins. With the full k-points, and relaxed only where that promised a gain, this state lies 0.4 meV per Eu below parallel spins. Relaxing this order promised next to no gain, so its structure is the one to which the parallel start relaxed."]}}